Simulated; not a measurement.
{"formula": "Ba5Ru3O12", "space_group": "Pnma", "property": "band gap and magnetic moments under pressure", "method": {"name": "r²SCAN, from cells of slightly less and more volume with the shape and atoms relaxed, at 0 K", "program": "dft", "known_error": "In our tests of r²SCAN on nine mostly stiff crystals without moments, the gap's dE/d ln V was on average 1.0 eV from the measured one and its dE/dP 7 meV per GPa, though a soft crystal's error per GPa can be many times that, and those tests say nothing of a magnet's slopes."}, "notes": ["The remaining notes are on the crystal's structure and ground state.", "r²SCAN can choose the wrong magnetic order, or give one to a crystal that really has none."], "caution": "Some of these results are doubtful; see the notes after them.", "values": {"gap_slope_with_pressure_meV_per_GPa": -7.9, "gap_slope_with_log_volume_eV": 0.64, "least_direct_gap_slope_with_log_volume_eV": 0.72, "log_moment_slope_with_log_volume": 0.6, "hydrostatic_bulk_modulus_GPa": 80.9}, "structure": {"cell": {"a": 10.93, "b": 5.883, "c": 19.743}, "sites": [["Ba", "4c", 0.0255, 0.25, 0.0734], ["Ba", "4c", 0.0447, 0.25, 0.6763], ["Ba", "4c", 0.1841, 0.25, 0.8694], ["Ba", "4c", 0.1986, 0.25, 0.2453], ["Ba", "4c", 0.3873, 0.25, 0.0301], ["Ru", "4c", 0.1938, 0.25, 0.4301], ["Ru", "4c", 0.2838, 0.25, 0.5573], ["Ru", "4c", 0.3784, 0.25, 0.6727], ["O", "4c", 0.1086, 0.25, 0.5231], ["O", "4c", 0.2815, 0.25, 0.7522], ["O", "4c", 0.3089, 0.25, 0.3597], ["O", "4c", 0.4637, 0.25, 0.5802], ["O", "8d", 0.0177, 0.5205, 0.205], ["O", "8d", 0.0965, 0.0164, 0.3954], ["O", "8d", 0.1924, 0.5258, 0.9836], ["O", "8d", 0.2429, 0.5158, 0.1295]], "relaxed_in": "r²SCAN", "starting_structure": "a guess, made by putting other elements into another crystal's structure, and relaxing or resizing it with learned potentials"}, "ground_state": {"method": "r²SCAN", "program": "dft", "energy_above_hull_meV_per_atom": 0, "band_gap_eV": 0.48, "magnetic_order": "antiferromagnetic"}, "notes_on_the_results": {"notes": ["With 2% less and more volume (steps of 0.02 in ln V), and the shape and atoms relaxed, in the same magnetic order, the pressure changes by +1.70 and −1.53 GPa, which is a bulk modulus of 80.9 GPa. Each 1% of volume changes a by 0.34%, b by 0.37% and c by 0.29%.", "The r²SCAN gap changes by −14 meV when squeezed and by +11 meV when stretched, so dE/d ln V is 0.64 eV and dE/dP is −7.9 meV per GPa.", "The least direct gap changes by −14 meV when squeezed and by +14 meV when stretched, so its dE/d ln V is 0.72 eV and its dE/dP is −8.9 meV per GPa.", "The integral of the spin density's size, which is 0.34 μB per atom, changes by −1.15% when squeezed and by +1.26% when stretched, so d ln m/d ln V is 0.60.", "Its elastic constants didn't settle whether the structure is mechanically stable, and these results are for it with its symmetry kept.", "A slope of under 1 eV in the volume is within the method's error, so even its sign is unsure.", "The remaining notes are on the crystal's structure and ground state.", "Without a U, the gap in r²SCAN of a compound with moments on an open d shell can be several times too narrow.", "The ground state leaves out spin–orbit coupling, which is strong on Ru, and can change or remove the moments, and with them the order and any gap."]}, "run_times": {"this_property": ["r²SCAN relaxation in a fixed cell, 6 runs (80 atoms, 36 k-points, spin-polarised): from 5.0 min (4 steps) to 7.5 min (6 steps) on 16 vCPUs (AMD EPYC), summing to 38 min.", "r²SCAN single point with band energies, 3 runs (80 atoms, 36 k-points, bands at 17 k-points, spin-polarised): 2.5 to 2.8 min each on 16 vCPUs (AMD EPYC), summing to 8.0 min.", "Together these used 12 vCPU-hours."]}}